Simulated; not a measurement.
{"formula": "Ba2In2O5", "space_group": "C2/c", "property": "effective masses", "method": {"name": "r²SCAN without spin–orbit coupling or phonons, as the bare bands' conductivity masses, averaged over each edge's carriers at 300 K", "program": "The DFT code and BoltzTraP2 26.3.1", "known_error": "In our tests against HSE06 with spin–orbit coupling, r²SCAN's mean masses were 8% off for the electrons of 12 semiconductors and 13% off for the holes of nine, which were mostly too light."}, "notes": ["A carrier's mass is the harmonic mean over directions.", "The distance to the next band is the least at one k-point, among the states within 0.1 eV of the edge.", "The remaining notes are on the crystal's structure and ground state.", "The gap of an oxide of Zn, Cd, In or tetravalent Sn in r²SCAN is often half the real one."], "caution": "The crystal's structure or ground state is in some doubt; see the notes after the results.", "structure": {"cell": {"a": 10.415, "b": 5.986, "c": 10.404, "beta": 113.13}, "sites": [["Ba", "4c", 0.25, 0.25, 0], ["Ba", "4e", 0, 0.2306, 0.25], ["In", "8f", 0.1385, 0.2297, 0.6383], ["O", "4a", 0, 0, 0], ["O", "4d", 0.25, 0.25, 0.5], ["O", "4e", 0, 0.7479, 0.25], ["O", "8f", 0.2011, 0.445, 0.2052]], "relaxed_in": "r²SCAN", "starting_structure": "a calculated one from the Materials Project"}, "values": {"electron_mass_mₑ": 0.28, "electron_masses_by_direction_mₑ": {"at 23° from c": 0.24, "at 23° from the normal to the bc plane": 0.28, "along b": 0.32}, "electron_density_of_states_mass_mₑ": 0.27, "effective_density_of_conduction_states_at_300_K_per_cm3": 3.5e+18, "conduction_bottom_at": "Γ", "distance_to_the_next_conduction_band_eV": 1.62, "hole_mass_mₑ": 0.98, "hole_masses_by_direction_mₑ": {"at 31° from a": 0.5, "along b": 1.8, "at 31° from the normal to the ab plane": 2.0}, "hole_density_of_states_mass_mₑ": 1.1, "effective_density_of_valence_states_at_300_K_per_cm3": 2.9e+19, "valence_top_at": "Γ", "distance_to_the_next_valence_band_eV": 0.14}, "ground_state": {"method": "r²SCAN", "program": "dft", "energy_above_hull_meV_per_atom": 34, "magnetic_order": "none"}, "notes_on_the_results": {"notes": ["The remaining notes are on the crystal's structure and ground state.", "Another structure of this formula, one from the Materials Project in space group Ima2, lies 33 meV per atom below the crystal."]}, "run_times": {"this_property": ["r²SCAN single point with band energies, 6 runs (18 atoms, 32 k-points): from 7 s (bands at 57 k-points) to 20 s (bands at 224 k-points) on 16 vCPUs (AMD EPYC), summing to 89 s.", "BoltzTraP2, band interpolation and Boltzmann transport (18 atoms, 5 bands, 654 irreducible k-points): 27 s on 4 vCPUs (AMD EPYC).", "Together these used 26 vCPU-minutes."]}}